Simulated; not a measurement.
{"formula": "C6H6N2O4", "space_group": "Pc", "property": "spin–orbit splittings at the band edges", "method": {"name": "r²SCAN with spin–orbit coupling", "program": "dft", "known_error": "In our tests on 11 semiconductors with no atom heavier than tellurium, r²SCAN's split-off energies were typically 5% under the measured ones (in Carrier and Wei, arXiv:cond-mat/0403409), while its gaps are usually too narrow, and its spin splittings have had only one test against measurement (Sakano et al., arXiv:1205.3005)."}, "notes": ["The bands, and so the gap, were made self-consistent with spin–orbit coupling, with no atom moved.", "Coordinates of k are in the reciprocal axes of the conventional cell.", "The remaining notes are on the crystal's structure and ground state.", "In a crystal of molecules, the gap in r²SCAN+rVV10 was typically 35 to 45% narrower than by G₀W₀ in our tests."], "values": {"r²SCAN_gap_without_the_coupling_eV": 3.86, "r²SCAN_gap_with_the_coupling_eV": 3.86, "valence_top_at": "near k = (0.17, 0.5, −0.33)", "conduction_bottom_at": "near k = (0.33, 0, −0.25)", "valence_spin_splitting_meV": 1, "conduction_spin_splitting_meV": 0}, "structure": {"cell": {"a": 5.037, "b": 4.461, "c": 14.719, "beta": 106.22}, "sites": [["C", "2a", 0, 0.0104, 0], ["C", "2a", 0.1153, 0.0529, 0.8521], ["C", "2a", 0.2639, 0.1248, 0.0685], ["C", "2a", 0.6927, 0.4801, 0.7884], ["C", "2a", 0.742, 0.3508, 0.8747], ["C", "2a", 0.8556, 0.3917, 0.7279], ["H", "2a", 0.0219, 0.2316, 0.496], ["H", "2a", 0.1778, 0.1196, 0.7215], ["H", "2a", 0.5565, 0.4166, 0.0892], ["H", "2a", 0.5331, 0.3529, 0.2654], ["H", "2a", 0.6218, 0.4076, 0.9229], ["H", "2a", 0.8271, 0.0567, 0.0289], ["O", "2a", 0.3028, 0.1273, 0.381], ["O", "2a", 0.361, 0.0032, 0.1451], ["O", "2a", 0.3744, 0.3565, 0.039], ["O", "2a", 0.8322, 0.4864, 0.646], ["N", "2a", 0.0577, 0.1838, 0.7646], ["N", "2a", 0.9434, 0.1412, 0.9063]], "relaxed_in": "r²SCAN+rVV10", "starting_structure": "a measured one from the Crystallography Open Database"}, "ground_state": {"method": "r²SCAN+rVV10", "program": "dft", "energy_above_hull_meV_per_atom": 148, "magnetic_order": "none"}, "notes_on_the_results": {"notes": ["Without the coupling, neither edge is a threefold level that lies clear of the other bands, so no split-off energy is given.", "Spins at the valence edge: the band's two branches lie within 1 meV of each other. The edge is a valley away from the k-points at which time reversal makes them meet, so it has no linear coefficient.", "Spins at the conduction edge: the band's two branches lie within 1 meV of each other. The edge is a valley away from the k-points at which time reversal makes them meet, so it has no linear coefficient.", "The remaining notes are on the crystal's structure and ground state.", "Its volume ends 6% smaller than in the measured structure from which it began. The calculation leaves out thermal and zero-point expansion."]}, "run_times": {"this_property": ["r²SCAN single point (36 atoms, 32 k-points): 14 s on 4 vCPUs (AMD EPYC).", "r²SCAN single point (36 atoms, 120 k-points): 9 s on 16 vCPUs (AMD EPYC).", "r²SCAN single point with band energies, 2 runs (36 atoms, 32 k-points): 10 s (bands at 35 k-points) and 19 s (bands at 78 k-points) on 16 vCPUs (AMD EPYC).", "r²SCAN+SOC single point with band energies (36 atoms, 32 k-points, with a search for the band edges over many further k-points): 65 s on 16 vCPUs (AMD EPYC).", "Together these used 28 vCPU-minutes."]}}